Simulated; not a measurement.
{"film": "amorphous In–Ga–Zn oxide (In:Ga:Zn = 1:2:1)", "defect": "one H in an oxygen vacancy", "method": "Plane-wave PAW DFT in VASP 6.6.1, with the potentials In_d, Ga_d_GW, Zn, O and H, at 450 eV, in a periodic amorphous cell of about 72 metal atoms, made self-consistent at the one k-point (¼, ¼, ¼). Each run begins with a rough one in PBEsol, which in a charged cell gives a BRMIX warning, as it starts from neutral atoms. Every run is a single point at a structure that r²SCAN relaxed in our DFT code, in a cell that a learned potential had quenched. A defect's structure is a minimum from a search about one site. It needn't be the lowest there, nor its charge the stable one. The cell has one defect for about 100 O, and a uniform background cancels any charge. Its O are matched to the perfect film's by the least movement, which also names any vacant site, and a distance from the defect is from the nearest of that site and its H. r²SCAN and LAK are meta-GGAs, and HSE06 is a screened hybrid. A shift is a core electron's binding energy, as XPS sees it, less its element's mean in the perfect cell. An initial-state shift has no hole, and is that of the depth of r²SCAN's 1s level, for the metals too. A shift with the hole comes from the cost in total energy of taking an electron from one atom's O 1s, In 3d, Ga 2p or Zn 2p shell and out of the cell, while the valence electrons relax, without spin, and the atoms and the other core electrons are held. That cost less the 1s level's depth is set against its mean over eight O, or two atoms of that metal, drawn at random from the perfect cell, and the difference is added to the initial-state shift. A defect's cell is aligned with the perfect one on the levels of the half of the atoms that lie furthest from the defect. The atoms described are any hydroxyl's O, the nearest metal to any H on metal and, where electrons are trapped, the nearby metal or pair of metals whose spheres gain most s electrons in r²SCAN. Beside an H, those must also match the metals that hold the electrons in our DFT code. If that leaves no O or no metal, the most changed one is added, which is that within 4 Å whose 1s level the defect moves most, up or down. In, Ga and Zn count as bonded to O within 2.65, 2.35 and 2.5 Å, and to H within 2.45, 2.2 and 2.25, and H to O within 1.3.", "film's_making": "The film is modelled by 8 cubic, periodic and stoichiometric cells of 171 atoms, with no surface and no hydrogen of their own. A learned potential cooled each from a melt, at 10 K/ps from 1,900 to 700 K, at no pressure. r²SCAN relaxed the cells to zero pressure, though a cube keeps a shear stress of about 1 GPa, and aged them: it put a vacancy (neutral, and +2) or a proton at each O, or a hydride beside each metal atom, relaxed, undid that and relaxed again, and kept any form that was over 0.04 eV lower with no O–O or metal–metal bond. A wider search can still find lower ones. A sputtered or ALD film isn't made so, and its structure may differ.", "known_errors": "An initial-state shift can have the wrong sign beside a defect: in our first 450 or so defects, r²SCAN's hole added 0.4 to 1.0 eV at a hydroxyl, and took 0.3 to 1.0 eV from a metal with trapped electrons, 0.2 ± 0.1 from a hydride's metal and 0.1 ± 0.2 from an O beside a vacancy. Beside a charged defect that was alone, with no free carriers, the shifts would be roughly 0.2 eV higher for each positive charge and lower for each negative one, which can be 100% of them, and that isn't added. The few drawn atoms leave the zero of the shifts with a hole unsure by about 0.04 eV, or 8% of a shift of 0.5 eV. In five defects' cells, a cutoff of 600 eV or four k-points moved r²SCAN's shifts by at most 0.01 eV, or 2% of their mean size. Between gases, such shifts were within about 5% of those of PySCF with all electrons, though each metal had only two or three gases. No larger cell was tried, and no second code has repeated a film.", "lab_check": "Against hydroxyls' measured O 1s shifts in eight crystalline hydroxides and oxyhydroxides, r²SCAN's were 14% (0.16 eV) off on average, mostly too small, which passes our bar of 25%. LAK's and HSE06's were 12% off. In amorphous InGaZnO₄, ZnGa₂O₄ and ZnAl₂O₄, seven separations of O 1s from a metal's line, less the same in that metal's own oxide, were 92% (0.23 eV) off in r²SCAN, which misses that bar, though the sources themselves scatter by 0.1 to 0.3 eV. The shifts of metal–metal bonds in GaSe and InSe had the right sign and were 33% too small, but are too few for a test. No shift at a vacancy or a hydride was checked.", "series": "XPS shifts: single H atoms in oxygen vacancies in amorphous In–Ga–Zn oxide (In:Ga:Zn = 1:2:1)", "cell": {"name": "cell 8, site 113", "atoms_with_no_defect": "In18 Ga36 Zn18 O99", "side_Å": 12.93, "film's_density_g/cm³": 5.66}, "charge": "+1", "hydrogen_is": "H on metal", "metals_about_the_vacant_site_in_the_perfect_film": "Ga2Zn", "atoms_within_4_Å_of_the_defect_or_described_below,_by_their_numbers_in_this_cell,_xyz_in_Å": "the vacant site: 0.27 0.18 0.31; H 170: 0.00 0.00 0.00; Ga 30: -0.26 1.40 -0.73; Zn 57: 0.70 -1.79 -0.51; O 108: 2.43 -0.74 -0.70; O 134: 0.31 1.10 -2.48; O 157: -0.77 0.79 2.76; O 147: 0.81 2.89 -0.33; O 143: 2.39 1.30 1.87; Ga 44: 3.04 -0.15 0.99; O 131: -1.97 2.07 -0.63; O 122: -0.69 -2.90 0.24; Ga 45: 1.00 1.00 3.11; O 77: -2.83 -0.48 1.24; Zn 66: 2.05 0.45 -2.42; O 138: 2.45 -1.63 1.97; Zn 71: -1.89 -2.40 1.65; O 76: -2.64 -1.61 -1.66; O 93: 0.41 -2.74 -2.43; In 2: -3.45 1.48 0.68; Ga 39: -2.49 -0.12 3.13; O 161: 3.23 1.90 -1.71", "about_this_form": ["The film doesn't go back once this defect is undone, so its changes include a lasting rearrangement."], "atoms": [{"line": "O 1s of atom 108", "is": "the most changed O within 4 Å", "neighbours_(and_how_many_O_each_metal_has)": "Ga at 1.89 Å (4 O), Ga at 1.93 Å (4 O), Zn at 2.04 Å (4 O), Zn at 2.12 Å (4 O)", "from_the_defect_Å": 2.56, "in_the_perfect_film": "Ga at 1.80 Å (4 O), Ga at 1.82 Å (4 O), Zn at 1.97 Å (4 O)", "moved_from_there_Å": 0.28, "initial-state_shift_in_r²SCAN_eV": 1.14, "of_which_the_change_from_the_perfect_film_eV": 1.25, "shift_with_the_hole_eV": {"r²SCAN": 1.13, "LAK": 1.12, "HSE06": 1.16}}, {"line": "Ga 2p of atom 30", "is": "the nearest metal to an H on metal", "neighbours": "O at 1.84, 1.86 and 1.87 Å; H at 1.60 Å; nearest metal Zn at 3.01 Å", "from_the_defect_Å": 1.6, "in_the_perfect_film": "O at 1.83, 1.84, 1.84 and 1.84 Å; nearest metal Zn at 3.01 Å", "moved_from_there_Å": 0.27, "initial-state_shift_in_r²SCAN_eV": 0.2, "of_which_the_change_from_the_perfect_film_eV": 0.3, "shift_with_the_hole_eV": {"r²SCAN": 0.05, "LAK": 0.02, "HSE06": 0.07}}], "other_atoms_within_4_Å": {"columns": "the atom (and its neighbours), its distance from the defect in Å, its initial-state shift in r²SCAN, and the change in that from the perfect film, in eV", "rows": ["Zn 57 (4 O and 1 H, was 4 O) 1.99 0.72 0.58", "O 134 (InGaZn) 2.73 0.12 0.06", "O 157 (Ga2Zn) 2.73 -0.69 0.04", "O 147 (InGa2) 2.84 0.06 0.07", "O 143 (InGa2) 2.87 0.38 0.22", "Ga 44 (4 O) 2.88 0.71 0.71", "O 131 (InGaZn) 2.92 0.25 -0.11", "O 122 (In2Zn2) 2.99 -0.02 0.18", "Ga 45 (4 O) 3.01 -0.23 -0.06", "O 77 (In2GaZn) 3.12 -0.66 -0.60", "Zn 66 (4 O) 3.20 0.13 0.46", "O 138 (Ga3) 3.28 0.44 0.20", "Zn 71 (4 O, was 3 O) 3.47 -0.50 -0.68", "O 76 (In3, was In3Zn) 3.51 -0.38 -0.67", "O 93 (In2GaZn, was In2Ga) 3.69 0.24 0.62", "In 2 (5 O) 3.81 -0.05 -0.13", "Ga 39 (6 O) 3.96 -0.34 -0.14", "O 161 (Ga2Zn) 3.97 -0.28 0.34"]}, "initial-state_shifts_in_r²SCAN_of_the_cell's_98_O": {"mean_change_from_the_perfect_film_of_the_12_within_4_Å_eV": 0.13, "greatest_eV": {"here": 1.14, "at_the_same_sites_in_the_perfect_film": 0.93}, "number_over_+0.8_eV": {"here": 3, "at_the_same_sites_in_the_perfect_film": 1}}, "rough_addition_to_the_shifts_beside_the_defect_if_it_were_alone,_with_no_background_or_free_carriers,_as_a_point_charge_in_the_film's_calculated_static_permittivity_eV": 0.21, "mean_seconds_for_one_hole_on_16_vCPUs,_with_the_last_two_starting_from_r²SCAN's_orbitals": {"the start in PBEsol": 252, "r²SCAN": 460, "LAK": 461, "HSE06": 2849}, "run_times": ["r²SCAN ground state, with core levels and field gradients, in VASP, 2 runs (171 atoms): 720 to 749 s each on 16 vCPUs (AMD EPYC, Intel Xeon).", "single points with a core hole in r²SCAN, then LAK, then HSE06, in VASP, 2 runs (171 atoms): 3,918 to 4,127 s each on 16 vCPUs (AMD EPYC, Intel Xeon).", "LAK ground state, with core levels and field gradients, in VASP (171 atoms): 826 s on 16 vCPUs (AMD EPYC).", "HSE06 ground state, with core levels and field gradients, in VASP (171 atoms): 3,629 s on 16 vCPUs (AMD EPYC)."]}